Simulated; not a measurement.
{"formula": "BiFeIrO6", "space_group": "P-31c", "property": "a calculation that gave no result", "of": {"calculation": "magnetocrystalline anisotropy", "settings": {"functional": "r2SCAN", "self-consistent": false}}, "method": {"name": "magnetocrystalline anisotropy, for the crystal as relaxed in r²SCAN+U (U = 2.5 eV on Fe)", "program": "dft"}, "notes": ["The remaining notes are on the crystal's structure and ground state.", "The magnetic orders were compared without spin–orbit coupling, which is strong on Ir, and can change which is lowest.", "r²SCAN+U can choose the wrong magnetic order, or give one to a crystal that really has none."], "caution": "The crystal's structure or ground state is in some doubt; see the notes after the results.", "structure": {"cell": {"a": 5.345, "c": 8.453}, "sites": [["Bi", "2c", "1/3", "2/3", 0.25], ["Fe", "2b", 0, 0, 0], ["Ir", "2d", "2/3", "1/3", 0.25], ["O", "12i", 0.0318, 0.3501, 0.6242]], "relaxed_in": "r²SCAN+U (U = 2.5 eV on Fe)", "starting_structure": "a calculated one from the Alexandria database"}, "ground_state": {"method": "r²SCAN+U", "program": "dft", "energy_above_hull_meV_per_atom": 122, "magnetic_order": "ferrimagnetic", "kind_of_order_is_decided_in_this_method": false}, "notes_on_the_results": {"notes": ["The anisotropy is not settled, since the spins' response to spin–orbit coupling comes out unstable. An unstable response may be the method's fault, or the calculated collinear order may be no minimum.", "The remaining notes are on the crystal's structure and ground state.", "The magnetic order is undecided, since the lowest states are too close to rank with confidence.", "The Ir ions lie on a symmetry axis and, by a rough count from the net moment, may have their d level partly filled. Uniform strains that split it led to no clearly lower state, but no run started from a Jahn–Teller distortion that alternates from ion to ion. So r²SCAN+U could have missed a gap that needs such a distortion, or an order of the orbitals or charges.", "The crystal comes out as a metal with its U, which suits insulators: a U favours moments, and an order of charges or orbitals that would open a gap can be missed.", "Spin–orbit coupling takes the ground state's density of states at the Fermi level from 0.25 to 0.36 per eV per atom."]}, "run_times": {"this_calculation": ["r²SCAN single point with force-theorem magnetic anisotropy, stopped by an error, 3 runs (18 atoms, 245 k-points, spin-polarised): 43 to 86 s each on 16 vCPUs (AMD EPYC), summing to 3.1 min."]}}